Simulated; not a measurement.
{"material": "amorphous ZrO₂", "defect": "B in place of Zr", "method": "These results are calculated by density functional theory, in the hybrid HSE06 unless a key names another functional. The film is modelled by 6 periodic cells, with no surface, which were chosen from 12 for a low energy and a wide gap. First the learned potential PET-MAD-S 1.6 quenched them from the melt at about 70 K/ps, with springs to keep hot anions from pairing. r²SCAN then aged each by keeping whichever of over 100 local disturbances lowered it, and r²SCAN+rVV10 relaxed it to zero stress. Plain r²SCAN then relaxed its atoms once more. Each site is a random Zr atom of a cell. The film only relaxes about the defect, and isn't melted or annealed with it, so an impurity that was there during growth may be bonded otherwise. Our plane-wave PAW DFT code relaxed each charge at fixed volume and spin, first in r²SCAN (500 eV) from distorted starts and from the neighbouring charges' structures, and then in HSE06 (450 eV) from the best of those, at Γ. Spin–orbit coupling and zero-point motion are left out. Charged cells have Kumagai and Oba's correction, and vertical levels that of Gake et al., both in our own code, with the film's dielectric constants from perturbation theory in r²SCAN, at Γ in one to three of its cells.", "known_error": "In our tests, mostly on vacancies, H and main-group guests in oxides and nitrides, a site's thermodynamic level in HSE06 moved by 0.05 eV in VASP at the same structures (root mean square), by 0.2 in a cell four times as large, and by 0.2 with 60% more starts, which moved a mean of six sites by 0.1. Most hardly moved, and a few by 1 eV or more. Those starts moved HSE06's vertical levels by 0.4 eV, and formation energies in both HSE06 and r²SCAN by 0.2, apart from two sites in Si₃N₄. Where we compared them, HSE06's gaps of such cells lay from about 1.5 eV under measured ones (SiO₂ and AlN) to about 1 over (Nb₂O₅), so whether a level near an edge is in a real film's gap isn't settled.", "check_against_measurements": "In HSE06, eleven vertical levels in amorphous oxides were 0.9 eV from measured absorption, photoemission and detrapping energies (root mean square), which misses our bar of 0.6, though an absorption also has the attraction that these leave out. The error in a change was 1.2 eV, against 2.1 for predicting none. HSE06's thermodynamic levels in two silicate glasses failed against redox potentials in melts: under 80% of pairs were in order, and changes were worse than predicting none. A melt compensates each charge and these cells don't, and the errors follow the defect's charge, by about 1 eV for each unit.", "definitions": "A level is the Fermi level at which two relaxed charges are equal in energy, whatever barrier lies between them. A vertical level keeps the atoms of its first charge, and has no attraction between electron and hole. Each method's edges are its own highest filled and lowest empty levels of the same cell with nothing added. They can be tail states, and they and the film's own traps can lie on the miscoordinated atoms that a fast quench leaves. U is the level at which a charge gains an electron less that at which it loses one. It is given only at sites where every carrier is on or beside the defect, and the spin on the B changes in both steps with no bond between anions made or broken, so its mean needn't be the difference of the mean levels. A carrier counts as spread if under about half of it lies in a sphere of 15 atoms' volume. So small a cell can't hold a shallow, hydrogen-like state. A state with no unpaired electron is spin-restricted. Each method has its own state of each charge, which is the lowest that it found, except that one with a spread carrier has to be 0.7 eV lower to count, and one with a carrier trapped elsewhere 0.5 eV. Charges that weren't tried can be lower, as the film itself can trap further carriers. A bond is any contact within 0.45 Å of the covalent radii's sum that no third atom bridges at over 80°. Formation energies have the Fermi level at the method's own valence edge, and exchange atoms with α-rhombohedral B and ω-Zr. They leave out what the glass itself gained, where undoing the defect shows a gain. If the B held all the change, its formal valence would be the charge plus 4. An atom's spin or share is that in its Voronoi cell.", "charges_tried": ["0", "−1"], "site": "4 of 6", "place_angstrom": [10.72, 9.62, 7.65], "bonds_of_the_Zr_that_was_there_in_r2scan": "O at 2.04, O at 2.04, O at 2.06, O at 2.10, O at 2.15, O at 2.26, O at 2.80 Å", "the_host_cells_atoms_by_number_of_bonds_in_r2scan": {"O": {"2": 1, "3": 39, "4": 31, "5": 1}, "Zr": {"5": 1, "6": 10, "7": 18, "8": 6, "9": 1}}, "structure_before_relaxing_made_from_the_r2scan_host": {"lattice_angstrom": [[11.041, -0.107, 0.122], [-0.105, 10.782, 0.028], [0.122, 0.026, 10.953]], "positions_angstrom": {"O1": [5.51, 8.08, 8.32], "O2": [8.86, 9.59, 6.84], "O3": [7.61, 2.28, 3.08], "O4": [1.16, 2.98, 8.62], "O5": [11.15, 0.5, 3.02], "O6": [10.38, 8.75, 3.16], "O7": [1.52, 3.02, 2.98], "O8": [6.47, 6.99, 5.69], "O9": [3.62, 4.67, 4.07], "O10": [1.68, 5.75, 6.64], "O11": [10.13, 2.62, 3.97], "O12": [0.01, 10.02, 5.31], "O13": [8.97, 2.96, 6.81], "O14": [3.44, 6.19, 1.74], "O15": [5.95, 10.81, 1.0], "O16": [10.96, 1.45, 0.61], "O17": [1.36, 7.7, 2.43], "O18": [6.65, 10.37, 7.87], "O19": [3.98, 9.47, 10.57], "O20": [6.3, 4.5, 7.44], "O21": [0.98, 7.93, 10.6], "O22": [0.72, 5.46, 1.34], "O23": [4.55, 5.43, 10.55], "O24": [4.47, 9.23, 6.11], "O25": [5.47, 8.26, 1.84], "O26": [9.02, 11.32, 9.09], "O27": [6.74, 1.75, 6.03], "O28": [7.2, 5.17, 1.77], "O29": [3.93, 6.95, 5.13], "O30": [5.68, 6.32, 3.46], "O31": [2.52, 0.99, 10.52], "O32": [7.64, -1.32, 10.39], "O33": [5.76, 2.84, 0.75], "O34": [9.82, 8.29, 8.94], "O35": [1.56, 7.88, 5.03], "O36": [2.75, 9.08, 8.3], "O37": [1.91, 10.08, 1.52], "O38": [4.08, 3.5, 6.29], "O39": [7.22, 4.72, 9.86], "O40": [0.88, 5.55, 4.19], "O41": [8.94, 8.22, 0.98], "O42": [7.56, 8.13, 3.37], "O43": [6.88, 9.59, 5.28], "O44": [6.84, 4.45, 4.73], "O45": [9.06, 0.79, 5.12], "O46": [0.67, 7.89, 7.31], "O47": [8.34, 10.53, 2.71], "O48": [5.5, -0.41, 3.36], "O49": [9.83, 6.15, 10.54], "O50": [5.21, 0.97, 9.47], "O51": [3.99, 3.34, 8.91], "O52": [4.86, 1.91, 4.15], "O53": [9.47, 3.35, 9.7], "O54": [9.57, 6.08, 2.7], "O55": [1.84, 5.56, 9.3], "O56": [7.26, 2.23, 8.6], "O57": [9.19, 7.46, 5.36], "O58": [6.47, 7.07, 10.67], "O59": [8.13, 1.59, 0.54], "O60": [2.18, 0.72, 4.27], "O61": [10.13, 5.5, 7.65], "O62": [3.83, 1.21, 1.72], "O63": [4.37, 0.84, 7.04], "O64": [9.39, 4.86, 4.84], "O65": [3.43, 8.74, 3.34], "O66": [2.5, 3.34, 0.59], "O67": [1.54, 2.87, 5.88], "O68": [10.7, 0.94, 7.19], "O69": [9.55, 3.51, 1.63], "O70": [7.68, 6.7, 8.24], "O71": [0.52, 10.59, 9.18], "O72": [4.08, 5.98, 7.49], "Zr73": [2.8, 7.58, 6.77], "Zr74": [7.3, 9.25, 1.59], "Zr75": [3.0, 2.78, 4.47], "Zr76": [8.45, 4.33, 8.25], "Zr77": [0.15, 6.69, 9.0], "Zr78": [5.44, 2.51, 7.7], "Zr79": [7.26, 0.61, 10.04], "Zr80": [8.38, 7.53, 10.12], "Zr81": [1.66, 1.44, 1.62], "Zr82": [7.89, 3.7, 0.48], "Zr83": [10.78, 4.38, 3.03], "Zr84": [10.85, 1.71, 9.5], "Zr85": [5.32, 11.05, 5.41], "Zr86": [4.04, 9.83, 1.67], "Zr87": [5.87, 1.57, 2.38], "Zr88": [5.1, 5.24, 5.52], "Zr89": [5.41, 8.26, 4.19], "Zr90": [10.85, 6.29, 5.84], "Zr91": [1.23, 9.45, 3.61], "Zr92": [1.96, 9.71, 10.28], "Zr93": [7.88, 6.15, 3.91], "Zr94": [2.4, 4.1, 7.58], "Zr95": [9.0, 9.47, 4.52], "Zr96": [2.4, 5.25, 0.23], "Zr97": [5.48, 6.19, 1.32], "Zr98": [2.59, 6.54, 3.58], "Zr99": [8.26, 3.01, 4.91], "Zr100": [0.26, 1.38, 5.06], "Zr101": [9.49, 1.45, 2.2], "Zr102": [7.15, 8.35, 7.05], "Zr103": [4.1, 2.28, 10.67], "Zr104": [10.69, 7.28, 1.55], "Zr105": [8.44, 0.9, 7.16], "Zr106": [4.62, 9.93, 8.41], "Zr107": [5.67, 6.0, 8.92], "B108": [10.72, 9.62, 7.65]}}, "gap_in_hse06_ev": 4.98, "gap_in_r2scan_ev": 3.82, "levels": [{"charges": "0/−1", "above_valence_edge_in_hse06_ev": 0.98, "below_conduction_edge_in_hse06_ev": 4.0, "above_valence_edge_in_r2scan_ev": 0.35, "notes_on_hse06": ["Here the spin changes on the atoms beside the B, and hardly on the B itself."]}], "vertical_levels": [{"from_charge": "0", "to_charge": "−1", "above_valence_edge_in_hse06_ev": 2.61, "below_conduction_edge_in_hse06_ev": 2.36}], "states_in_hse06": [{"charge": "0", "unpaired_electrons": 1, "carriers": "on or beside the defect", "lowest_of_the_charges_tried_at_fermi_levels": "below 0.98 eV", "formation_energy_in_r2scan_ev": 6.39, "bonds_of_the_added_B": "O at 1.47, O at 1.47, O at 1.47, O at 1.48 Å", "atoms_with_most_spin": [{"atom": "O46", "spin": 0.72, "from_the_added_atom_angstrom": 1.5, "bonds": "B at 1.48, Zr at 2.30, Zr at 2.54 Å"}, {"atom": "O34", "spin": 0.2, "from_the_added_atom_angstrom": 1.5, "bonds": "B at 1.47, Zr at 2.07, Zr at 2.14 Å"}], "other_minima": [{"uncorrected_energy_over_this_in_hse06_ev": 0.05, "unpaired_electrons": 1, "carriers": "some trapped elsewhere in the film"}], "unpaired_electrons_tried_in_either_method": [1], "starts": {"HSE06": 5, "r²SCAN": 17}, "largest_force_ev_per_angstrom": 0.017, "relaxed_positions_of_atoms_that_moved_over_0.15_angstrom": {"O1": [5.84, 8.12, 8.27], "O2": [9.17, 9.07, 8.03], "O3": [7.54, 2.15, 3.18], "O5": [11.02, 0.6, 2.96], "O6": [10.42, 8.77, 2.99], "O10": [1.51, 5.83, 6.94], "O12": [-0.1, 10.02, 5.07], "O14": [3.49, 6.05, 1.86], "O16": [10.83, 1.41, 0.54], "O17": [1.32, 7.58, 2.61], "O18": [6.87, 10.41, 7.61], "O21": [1.32, 7.7, 10.88], "O23": [4.52, 5.78, 10.52], "O24": [4.76, 9.33, 6.07], "O26": [9.1, 11.66, 9.33], "O31": [2.15, 0.75, 10.26], "O32": [7.67, -1.1, 10.33], "O33": [5.3, 2.85, 0.7], "O34": [10.49, 7.56, 9.18], "O35": [1.54, 7.88, 5.19], "O36": [2.98, 8.92, 8.3], "O39": [7.06, 4.65, 9.84], "O40": [0.9, 5.55, 4.36], "O41": [9.08, 8.4, 0.78], "O42": [7.59, 8.1, 3.22], "O43": [7.12, 9.55, 5.21], "O45": [9.06, 0.68, 5.26], "O46": [0.31, 8.17, 7.21], "O47": [8.35, 10.55, 2.54], "O49": [9.59, 6.06, 10.89], "O53": [9.59, 3.94, 9.59], "O55": [1.79, 5.26, 9.42], "O57": [9.14, 7.68, 5.47], "O58": [6.79, 7.14, 10.75], "O59": [7.93, 2.1, 0.56], "O61": [10.02, 5.42, 7.51], "O62": [3.69, 1.09, 1.6], "O63": [4.51, 0.84, 6.91], "O66": [2.41, 3.21, 0.47], "O70": [7.81, 6.59, 8.27], "O71": [0.29, 9.9, 8.97], "Zr73": [2.72, 7.45, 6.87], "Zr76": [8.24, 4.38, 8.11], "Zr77": [-0.15, 5.64, 9.22], "Zr79": [7.3, 0.9, 10.14], "Zr80": [8.5, 7.86, 9.92], "Zr81": [1.48, 1.35, 1.59], "Zr82": [8.28, 4.29, 0.38], "Zr83": [10.84, 4.38, 3.17], "Zr84": [11.24, 1.13, 9.34], "Zr85": [5.59, 11.13, 5.33], "Zr87": [5.79, 1.71, 2.25], "Zr92": [2.04, 9.37, 10.18], "Zr95": [9.08, 9.54, 4.28], "Zr101": [9.4, 1.58, 2.13], "Zr102": [7.47, 8.33, 6.91], "Zr103": [3.93, 2.06, 10.59], "Zr105": [8.65, 1.01, 7.3], "Zr106": [4.85, 9.91, 8.16], "B108": [10.57, 8.78, 8.37]}}, {"charge": "−1", "unpaired_electrons": 0, "lowest_of_the_charges_tried_at_fermi_levels": "above 0.98 eV", "formation_energy_in_r2scan_ev": 6.74, "correction_included_in_hse06_ev": 0.3, "bonds_of_the_added_B": "O at 1.44, O at 1.46, O at 1.52, O at 1.53 Å", "other_minima": [{"uncorrected_energy_over_this_in_hse06_ev": 0.26, "unpaired_electrons": 0}], "unpaired_electrons_tried_in_either_method": [0], "starts": {"HSE06": 3, "r²SCAN": 14}, "largest_force_ev_per_angstrom": 0.039, "relaxed_positions_of_atoms_that_moved_over_0.15_angstrom": {"O1": [5.91, 8.15, 8.32], "O2": [9.23, 8.94, 8.04], "O3": [7.54, 2.15, 3.18], "O4": [1.16, 2.77, 8.59], "O5": [11.04, 0.6, 2.94], "O6": [10.41, 8.76, 2.99], "O9": [3.55, 4.69, 4.23], "O10": [1.64, 5.78, 6.85], "O12": [-0.09, 10.02, 5.05], "O14": [3.48, 6.06, 1.88], "O16": [10.84, 1.4, 0.53], "O17": [1.32, 7.58, 2.59], "O18": [6.92, 10.42, 7.65], "O21": [1.47, 7.55, 10.89], "O23": [4.5, 5.8, 10.53], "O24": [4.76, 9.33, 6.11], "O26": [9.12, 11.63, 9.33], "O27": [6.79, 1.89, 6.06], "O29": [3.94, 7.02, 5.26], "O31": [2.19, 0.75, 10.3], "O32": [7.67, -1.1, 10.36], "O33": [5.31, 2.88, 0.74], "O34": [10.45, 7.56, 9.41], "O36": [3.03, 8.93, 8.35], "O39": [7.04, 4.63, 9.85], "O40": [0.85, 5.61, 4.37], "O41": [9.05, 8.38, 0.83], "O43": [7.12, 9.54, 5.24], "O45": [9.06, 0.67, 5.27], "O46": [0.44, 8.1, 7.26], "O47": [8.35, 10.55, 2.56], "O49": [9.55, 6.01, 10.98], "O53": [9.58, 3.95, 9.6], "O55": [1.74, 5.21, 9.38], "O57": [9.16, 7.7, 5.5], "O58": [6.77, 7.11, 10.77], "O59": [7.95, 2.08, 0.56], "O62": [3.69, 1.11, 1.63], "O63": [4.53, 0.84, 6.94], "O64": [9.23, 4.89, 4.81], "O66": [2.42, 3.29, 0.47], "O69": [9.6, 3.59, 1.76], "O70": [7.83, 6.56, 8.29], "O71": [0.37, 9.82, 9.02], "O72": [4.16, 6.09, 7.58], "Zr73": [2.69, 7.5, 6.89], "Zr76": [8.25, 4.39, 8.12], "Zr77": [-0.19, 5.67, 9.29], "Zr79": [7.31, 0.89, 10.14], "Zr80": [8.48, 7.87, 9.94], "Zr81": [1.49, 1.37, 1.58], "Zr82": [8.25, 4.27, 0.4], "Zr83": [10.8, 4.4, 3.22], "Zr84": [11.27, 1.04, 9.34], "Zr85": [5.6, 11.13, 5.36], "Zr87": [5.78, 1.72, 2.27], "Zr90": [10.85, 6.55, 5.97], "Zr92": [2.08, 9.32, 10.24], "Zr94": [2.35, 3.95, 7.61], "Zr95": [9.09, 9.53, 4.29], "Zr101": [9.41, 1.58, 2.13], "Zr102": [7.53, 8.33, 6.94], "Zr103": [3.91, 2.13, 10.61], "Zr105": [8.67, 1.02, 7.31], "Zr106": [4.88, 9.91, 8.2], "B108": [10.68, 8.6, 8.4]}}]}